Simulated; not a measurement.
{"formula": "EuFe2Cl8", "space_group": "P2/c", "property": "magnetic ground state among collinear orders", "method": {"name": "r²SCAN+U+rVV10 (U = 2.5 eV on Fe)", "program": "dft", "known_error": "On oxides and halides with a U in our tests, it told rightly whether a magnet has a net moment or is an antiferromagnet in 158 of 184, missed measured ordered moments by 0.3 μB on average, and gave an order to 10 of 11 that really have none. Its competing phases and elements may have used any of our builds. Put on one zero, their energies agreed within 0.13 meV per atom in nine of ten, but about one magnetic run in fifty ended in another state."}, "notes": ["The moments are spins alone, and a site's is that within a sphere whose radius is about 0.4 of its atom's shortest bond.", "A label such as Cl1 counts that element's sites, in the structure's order.", "r²SCAN can make the volume of a compound of divalent Eu 5% too small.", "Going by its formulas, the lowest mixture of competing phases holds more trivalent Eu than the crystal does. r²SCAN binds that ion too weakly, and so puts the crystal too low against that mixture, by up to about 30 meV per atom.", "r²SCAN puts europium's filled 4f states too high, so the real gap may be much wider than r²SCAN's."], "caution": "Some of these results are doubtful; see the notes after them.", "values": {"magnetic_order": "antiferromagnetic", "kind_of_order_is_decided_in_this_method": true, "net_moment_μB_per_formula_unit": 0.0, "site_moments_μB": {"Eu": [6.65, -6.65], "Fe": [3.86, -3.86], "Cl1": [0.14, -0.14], "Cl2": [0.14, -0.14], "Cl3": [0.13, -0.13], "Cl4": [0.14, -0.14]}, "list_of_orders": [{"order": "the ground state's order (spins opposed in none of the Fe–Fe pairs at 4.65 Å, none at 4.76 Å, none at 4.80 Å, all at 5.89 Å and all of the Eu–Fe pairs at 3.74 Å)", "energy_meV_per_magnetic_atom": -1.4}, {"order": "Eu opposed to Fe (spins opposed in none of the Fe–Fe pairs at 4.65 Å, none at 4.76 Å, none at 4.80 Å, none at 5.89 Å and all of the Eu–Fe pairs at 3.74 Å)", "energy_meV_per_magnetic_atom": 0}, {"order": "spins opposed in none of the Fe–Fe pairs at 4.65 Å, all at 4.76 Å, none at 4.80 Å, none at 5.89 Å and all of the Eu–Fe pairs at 3.74 Å", "energy_meV_per_magnetic_atom": 0.0}, {"order": "spins opposed in all of the Fe–Fe pairs at 4.65 Å, none at 4.76 Å, all at 4.80 Å, none at 5.89 Å and half of the Eu–Fe pairs at 3.74 Å", "energy_meV_per_magnetic_atom": 10.3}]}, "structure": {"cell": {"a": 6.57, "b": 6.928, "c": 12.932, "beta": 92.63}, "sites": [["Eu", "2e", 0, 0.1702, 0.25], ["Fe", "4g", 0.1722, 0.2522, 0.9113], ["Cl", "4g", 0.1446, 0.1577, 0.6285], ["Cl", "4g", 0.2674, 0.4911, 0.3235], ["Cl", "4g", 0.2134, 0.3328, 0.0775], ["Cl", "4g", 0.3458, -0.0125, 0.871]], "relaxed_in": "r²SCAN+U+rVV10 (U = 2.5 eV on Fe)", "starting_structure": "a guess, made by putting other elements into another crystal's structure, and relaxing or resizing it with learned potentials"}, "ground_state": {"method": "r²SCAN+U+rVV10", "program": "dft", "energy_above_hull_meV_per_atom": 64}, "notes_on_the_results": {"notes": ["By their coarse meshes of k-points, the list's energies can be several meV off.", "The crystal's relaxation moved far from the starting structure.", "Fe spins are parallel out to 4.80 Å, and opposed in all of the Fe–Fe pairs at 5.89 Å and in all at 5.93 Å. Eu spins are opposed in all of the Eu–Eu pairs at 6.57 Å and in none at 6.88 Å. The spins form alternating (100) layers, 1.1 to 4.3 Å apart.", "This is the lowest state found from 34 collinear starts. The list's distances and energies, per Eu or Fe atom, are from rougher runs with fewer k-points, on the structure relaxed from parallel spins. With the full k-points, and relaxed only where that promised a gain, this state lies 1.4 meV per Eu or Fe atom below the state that parallel spins led to. Relaxing this order promised next to no gain, so its structure is the one to which the parallel start relaxed. Some spins of a parallel start turned over by themselves, so there is no relaxed parallel state to compare with. The list leaves out further states, from +1.1 up.", "The electrons with a U may settle in several states, and this is the lowest that a search found in this cell."]}}